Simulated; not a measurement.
{"formula": "Ca2SnBr6", "space_group": "R-3m", "property": "orbital make-up of the electronic states", "method": {"name": "r²SCAN+rVV10, with Löwdin's projections of the states", "program": "our DFT code", "known_error": "In our tests on 61 crystals, our DFT code and VASP agreed within 0.05 eV on a centre and 1 point on a share nine times in ten, but another choice of orbitals often changes a share by 10 to 60% of itself, and typically moves a centre by 0.1 eV, or by 0.3 for an early metal's d and 0.7 for a metal's p."}, "notes": ["Our DFT code projects the states on free atoms' orbitals, made orthogonal by Löwdin's method, and our own script averages over energy, so counts and shares are approximate.", "A shell's centre is the mean energy of the middle 80% of its filled states, over all its element's atoms, and its marks are the means around their 10% and 90% points. Its count includes its share of the bonds, so a formally empty shell has one too.", "Energies are from the valence-band top, and states are counted down to −17 eV. A shell may have gaps between its marks, so its centre is a mean and needn't be a level. Weight in a distant band can pull a mark far out, and the centre too.", "The shares of the highest filled and the lowest empty state are means over any states that are degenerate with them. Those within 0.3 eV can differ, since a flatter band nearby can outweigh that state.", "The rest of the states lies in shells that aren't named, such as most elements' outer s, or in no orbital, as between the atoms. Most metals' empty p shells aren't projected on, so their neighbours' counts and shares take in part of that weight.", "The empty d shell of Ca is projected on for the shares, and not for the counts.", "The d shell of Ca is wide enough to take in part of the neighbours' states, so its weight in the filled states can be too high.", "These states are calculated without spin–orbit coupling, which would split Br 4p and Sn 5p.", "The remaining notes are on the crystal's structure and ground state.", "The gap of a halide in r²SCAN+rVV10 is typically 25 to 35% too narrow, by our tests."], "structure": {"cell": {"a": 4.246, "c": 56.583}, "sites": [["Ca", "6c", 0, 0, 0.445], ["Sn", "3a", 0, 0, 0], ["Br", "6c", 0, 0, 0.0843], ["Br", "6c", 0, 0, 0.1943], ["Br", "6c", 0, 0, 0.3032]], "relaxed_in": "r²SCAN+rVV10", "starting_structure": "a calculated one, made by putting other elements into a structure from the Materials Project or the Crystallography Open Database and relaxing it with the learned potential PET-OMat"}, "values": {"filled_shells": {"Sn 5s": {"electrons_per_atom": 2.0, "centre_eV": -4.78, "lower_mark_eV": -6.8, "upper_mark_eV": -0.1}, "Sn 5p": {"electrons_per_atom": 1.4, "centre_eV": null, "lower_mark_eV": null, "upper_mark_eV": -2.2}, "Br 4p": {"electrons_per_atom": 5.6, "centre_eV": -2.29, "lower_mark_eV": -3.3, "upper_mark_eV": -1.4}}, "shares_within_0.3_eV_of_the_valence_band_top_percent": {"Br 4p": 70, "Sn 5s": 28, "the rest": 1}, "shares_within_0.3_eV_of_the_conduction_band_bottom_percent": {"Sn 5p": 80, "Br 4p": 6, "the rest": 14}, "shares_of_the_highest_filled_state_percent": {"Br 4p": 71, "Sn 5s": 28, "the rest": 1}, "shares_of_the_lowest_empty_state_percent": {"Sn 5p": 81, "Br 4p": 3, "the rest": 15}}, "ground_state": {"method": "r²SCAN+rVV10", "program": "our DFT code", "energy_above_hull_meV_per_atom": 19, "magnetic_order": "none"}, "notes_on_the_results": {"notes": ["Part of Sn 5p lies far down, among the s bands, which pull its lower mark down to −14.2 eV, and can pull its centre too, which comes out at −4.16 eV, so neither is given as a value."]}, "run_times": {"this_property": ["Our DFT code, r²SCAN+rVV10 single point with density of states, 2 runs (9 atoms, 7×7×7 k-mesh, 15×15×15 k-mesh for the density of states): 42 to 61 s each on 16 vCPUs (Intel Xeon).", "Of these, the runs added for the analysis of the shells (methods run: r²SCAN+rVV10) used 16 vCPU-minutes.", "Of these, the runs added for the analysis of the band edges (methods run: r²SCAN+rVV10) used 11 vCPU-minutes.", "A calculation may also rest on runs that weren't added for it."]}}